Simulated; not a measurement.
{"series": "on Si(110), with one H on each top Si atom: MMe₃ binds at Si–H and loses Me as CH₄", "what_changes": "the central atom M", "about": "These values are gathered from the members' own records, and the series may have further members that aren't given here. A pair of members is compared in the methods that have both. The methods disagree on it if two put it in opposite orders, each by more than any stated margin, and it's otherwise too close to tell if one is within that margin. Signs are counted likewise. A percentage is null where the mean size is within the margin. Agreement between methods doesn't show that they're right.", "quantities": [{"quantity": "the barrier from the lowest earlier minimum on the surface to the saddle, in eV", "methods_and_checks": ["Plane-wave PAW DFT on slabs in VASP 6.6.1, with no zero-point terms. A learned potential proposed the structures, r²SCAN+rVV10 converged them, and any other method is a single point on those. This sort of step hasn't been checked against measurements. Where 17 of our saddles' energies from the gas were set against experiments, mostly for small molecules on silicon and metals, r²SCAN+rVV10 was off by 0.38 eV on average (70% of their mean size), and too low in 16. On the same structures the error was 0.30 eV (55%) in rev-vdW-DF2, 0.28 eV (51%) in RPBE. These checks, and any counts of repeated searches, are from calculations in our DFT code, another code. On our DFT code's structures for 81 cases, VASP's barriers and energies differed from that code's by a mean 0.016 eV in r²SCAN+rVV10 (1.4% of their mean size), by 0.009 eV or less in HSE06-D3(BJ) and RPBE (under 1%), and by 0.031 eV in rev-vdW-DF2 (3%). In the 38 quickest of 64 cases that were repeated whole, r²SCAN+rVV10's values differed by a median 0.013 eV (1%). But three of those searches ended with another path or site, and had values up to fourfold, or 1.5 eV, apart. RPBE has no dispersion term, so can put a state that dispersion binds, as it does a large adsorbed molecule, far too high. The methods' agreement is therefore also counted without it. A value “on a cluster” is a hybrid's on the slab, corrected to the named method on a cluster that is cut from it, and so isn't independent of that hybrid's."], "members": [{"member": "Al (monomer)", "r²SCAN+rVV10": 1.06, "CCSD(T) on a cluster": 1.41, "HSE06-D3(BJ)": 1.12, "rev-vdW-DF2": 1.05, "RPBE": 1.19, "ωB97M-V on a cluster": 1.42}, {"member": "In", "r²SCAN+rVV10": 1.21, "CCSD(T) on a cluster": 1.52, "HSE06-D3(BJ)": 1.28, "rev-vdW-DF2": 1.18, "RPBE": 1.38, "ωB97M-V on a cluster": 1.55}], "agreement": {"margin": 0.03, "all methods but CCSD(T) on a cluster and RPBE and ωB97M-V on a cluster": {"on_each_member's_sign": {"agree": 2, "disagree": 0}, "on_each_pair's_order": {"agree": 1, "disagree": 0}}, "all methods": {"on_each_member's_sign": {"agree": 2, "disagree": 0}, "on_each_pair's_order": {"agree": 1, "disagree": 0}}, "HSE06-D3(BJ) against r²SCAN+rVV10": {"on_each_member's_sign": {"agree": 2, "disagree": 0}, "on_each_pair's_order": {"agree": 1, "disagree": 0}, "mean_difference": 0.065, "mean_absolute_difference_as_percent_of_the_mean_size": 5.7, "mean_absolute_difference_in_changes_between_members_as_percent_of_their_mean_size": 6.7}, "rev-vdW-DF2 against r²SCAN+rVV10": {"on_each_member's_sign": {"agree": 2, "disagree": 0}, "on_each_pair's_order": {"agree": 1, "disagree": 0}, "mean_difference": -0.02, "mean_absolute_difference_as_percent_of_the_mean_size": 1.8, "mean_absolute_difference_in_changes_between_members_as_percent_of_their_mean_size": 13.3}, "CCSD(T) on a cluster against r²SCAN+rVV10": {"on_each_member's_sign": {"agree": 2, "disagree": 0}, "on_each_pair's_order": {"agree": 1, "disagree": 0}, "mean_difference": 0.33, "mean_absolute_difference_as_percent_of_the_mean_size": 29.1, "mean_absolute_difference_in_changes_between_members_as_percent_of_their_mean_size": 26.7}, "RPBE against r²SCAN+rVV10": {"on_each_member's_sign": {"agree": 2, "disagree": 0}, "on_each_pair's_order": {"agree": 1, "disagree": 0}, "mean_difference": 0.15, "mean_absolute_difference_as_percent_of_the_mean_size": 13.2, "mean_absolute_difference_in_changes_between_members_as_percent_of_their_mean_size": 26.7}, "ωB97M-V on a cluster against r²SCAN+rVV10": {"on_each_member's_sign": {"agree": 2, "disagree": 0}, "on_each_pair's_order": {"agree": 1, "disagree": 0}, "mean_difference": 0.35, "mean_absolute_difference_as_percent_of_the_mean_size": 30.8, "mean_absolute_difference_in_changes_between_members_as_percent_of_their_mean_size": 13.3}}}, {"quantity": "the largest rise on the whole way from the reactants to the products, any desorption included, in eV", "methods_and_checks": ["Plane-wave PAW DFT on slabs in VASP 6.6.1, with no zero-point terms. A learned potential proposed the structures, r²SCAN+rVV10 converged them, and any other method is a single point on those. This sort of step hasn't been checked against measurements. Where 17 of our saddles' energies from the gas were set against experiments, mostly for small molecules on silicon and metals, r²SCAN+rVV10 was off by 0.38 eV on average (70% of their mean size), and too low in 16. On the same structures the error was 0.30 eV (55%) in rev-vdW-DF2, 0.28 eV (51%) in RPBE. These checks, and any counts of repeated searches, are from calculations in our DFT code, another code. On our DFT code's structures for 81 cases, VASP's barriers and energies differed from that code's by a mean 0.016 eV in r²SCAN+rVV10 (1.4% of their mean size), by 0.009 eV or less in HSE06-D3(BJ) and RPBE (under 1%), and by 0.031 eV in rev-vdW-DF2 (3%). In the 38 quickest of 64 cases that were repeated whole, r²SCAN+rVV10's values differed by a median 0.013 eV (1%). But three of those searches ended with another path or site, and had values up to fourfold, or 1.5 eV, apart. RPBE has no dispersion term, so can put a state that dispersion binds, as it does a large adsorbed molecule, far too high. The methods' agreement is therefore also counted without it. A value “on a cluster” is a hybrid's on the slab, corrected to the named method on a cluster that is cut from it, and so isn't independent of that hybrid's."], "members": [{"member": "Al (monomer)", "r²SCAN+rVV10": 1.06, "CCSD(T) on a cluster": 1.41, "HSE06-D3(BJ)": 1.12, "rev-vdW-DF2": 1.05, "RPBE": 1.4, "ωB97M-V on a cluster": 1.42}, {"member": "In", "r²SCAN+rVV10": 1.21, "CCSD(T) on a cluster": 1.52, "HSE06-D3(BJ)": 1.28, "rev-vdW-DF2": 1.18, "RPBE": 1.6, "ωB97M-V on a cluster": 1.55}], "agreement": {"margin": 0.03, "all methods but CCSD(T) on a cluster and RPBE and ωB97M-V on a cluster": {"on_each_member's_sign": {"agree": 2, "disagree": 0}, "on_each_pair's_order": {"agree": 1, "disagree": 0}}, "all methods": {"on_each_member's_sign": {"agree": 2, "disagree": 0}, "on_each_pair's_order": {"agree": 1, "disagree": 0}}, "HSE06-D3(BJ) against r²SCAN+rVV10": {"on_each_member's_sign": {"agree": 2, "disagree": 0}, "on_each_pair's_order": {"agree": 1, "disagree": 0}, "mean_difference": 0.065, "mean_absolute_difference_as_percent_of_the_mean_size": 5.7, "mean_absolute_difference_in_changes_between_members_as_percent_of_their_mean_size": 6.7}, "rev-vdW-DF2 against r²SCAN+rVV10": {"on_each_member's_sign": {"agree": 2, "disagree": 0}, "on_each_pair's_order": {"agree": 1, "disagree": 0}, "mean_difference": -0.02, "mean_absolute_difference_as_percent_of_the_mean_size": 1.8, "mean_absolute_difference_in_changes_between_members_as_percent_of_their_mean_size": 13.3}, "CCSD(T) on a cluster against r²SCAN+rVV10": {"on_each_member's_sign": {"agree": 2, "disagree": 0}, "on_each_pair's_order": {"agree": 1, "disagree": 0}, "mean_difference": 0.33, "mean_absolute_difference_as_percent_of_the_mean_size": 29.1, "mean_absolute_difference_in_changes_between_members_as_percent_of_their_mean_size": 26.7}, "RPBE against r²SCAN+rVV10": {"on_each_member's_sign": {"agree": 2, "disagree": 0}, "on_each_pair's_order": {"agree": 1, "disagree": 0}, "mean_difference": 0.365, "mean_absolute_difference_as_percent_of_the_mean_size": 32.2, "mean_absolute_difference_in_changes_between_members_as_percent_of_their_mean_size": 33.3}, "ωB97M-V on a cluster against r²SCAN+rVV10": {"on_each_member's_sign": {"agree": 2, "disagree": 0}, "on_each_pair's_order": {"agree": 1, "disagree": 0}, "mean_difference": 0.35, "mean_absolute_difference_as_percent_of_the_mean_size": 30.8, "mean_absolute_difference_in_changes_between_members_as_percent_of_their_mean_size": 13.3}}}, {"quantity": "the saddle's energy from the gas, in eV", "methods_and_checks": ["Plane-wave PAW DFT on slabs in VASP 6.6.1, with no zero-point terms. A learned potential proposed the structures, r²SCAN+rVV10 converged them, and any other method is a single point on those. This sort of step hasn't been checked against measurements. Where 17 of our saddles' energies from the gas were set against experiments, mostly for small molecules on silicon and metals, r²SCAN+rVV10 was off by 0.38 eV on average (70% of their mean size), and too low in 16. On the same structures the error was 0.30 eV (55%) in rev-vdW-DF2, 0.28 eV (51%) in RPBE. These checks, and any counts of repeated searches, are from calculations in our DFT code, another code. On our DFT code's structures for 81 cases, VASP's barriers and energies differed from that code's by a mean 0.016 eV in r²SCAN+rVV10 (1.4% of their mean size), by 0.009 eV or less in HSE06-D3(BJ) and RPBE (under 1%), and by 0.031 eV in rev-vdW-DF2 (3%). In the 38 quickest of 64 cases that were repeated whole, r²SCAN+rVV10's values differed by a median 0.013 eV (1%). But three of those searches ended with another path or site, and had values up to fourfold, or 1.5 eV, apart. RPBE has no dispersion term, so can put a state that dispersion binds, as it does a large adsorbed molecule, far too high. The methods' agreement is therefore also counted without it. A value “on a cluster” is a hybrid's on the slab, corrected to the named method on a cluster that is cut from it, and so isn't independent of that hybrid's."], "members": [{"member": "Al (monomer)", "r²SCAN+rVV10": 0.6, "CCSD(T) on a cluster": 0.92, "HSE06-D3(BJ)": 0.57, "rev-vdW-DF2": 0.58, "RPBE": 1.4, "ωB97M-V on a cluster": 0.92}, {"member": "In", "r²SCAN+rVV10": 0.76, "CCSD(T) on a cluster": 0.99, "HSE06-D3(BJ)": 0.71, "rev-vdW-DF2": 0.72, "RPBE": 1.6, "ωB97M-V on a cluster": 1.03}], "agreement": {"margin": 0.03, "all methods but CCSD(T) on a cluster and RPBE and ωB97M-V on a cluster": {"on_each_member's_sign": {"agree": 2, "disagree": 0}, "on_each_pair's_order": {"agree": 1, "disagree": 0}}, "all methods": {"on_each_member's_sign": {"agree": 2, "disagree": 0}, "on_each_pair's_order": {"agree": 1, "disagree": 0}}, "HSE06-D3(BJ) against r²SCAN+rVV10": {"on_each_member's_sign": {"agree": 2, "disagree": 0}, "on_each_pair's_order": {"agree": 1, "disagree": 0}, "mean_difference": -0.04, "mean_absolute_difference_as_percent_of_the_mean_size": 5.9, "mean_absolute_difference_in_changes_between_members_as_percent_of_their_mean_size": 12.5}, "rev-vdW-DF2 against r²SCAN+rVV10": {"on_each_member's_sign": {"agree": 2, "disagree": 0}, "on_each_pair's_order": {"agree": 1, "disagree": 0}, "mean_difference": -0.03, "mean_absolute_difference_as_percent_of_the_mean_size": 4.4, "mean_absolute_difference_in_changes_between_members_as_percent_of_their_mean_size": 12.5}, "CCSD(T) on a cluster against r²SCAN+rVV10": {"on_each_member's_sign": {"agree": 2, "disagree": 0}, "on_each_pair's_order": {"agree": 1, "disagree": 0}, "mean_difference": 0.275, "mean_absolute_difference_as_percent_of_the_mean_size": 40.4, "mean_absolute_difference_in_changes_between_members_as_percent_of_their_mean_size": 56.3}, "RPBE against r²SCAN+rVV10": {"on_each_member's_sign": {"agree": 2, "disagree": 0}, "on_each_pair's_order": {"agree": 1, "disagree": 0}, "mean_difference": 0.82, "mean_absolute_difference_as_percent_of_the_mean_size": 120.6, "mean_absolute_difference_in_changes_between_members_as_percent_of_their_mean_size": 25.0}, "ωB97M-V on a cluster against r²SCAN+rVV10": {"on_each_member's_sign": {"agree": 2, "disagree": 0}, "on_each_pair's_order": {"agree": 1, "disagree": 0}, "mean_difference": 0.295, "mean_absolute_difference_as_percent_of_the_mean_size": 43.4, "mean_absolute_difference_in_changes_between_members_as_percent_of_their_mean_size": 31.3}}}, {"quantity": "the adsorption energy, in eV", "methods_and_checks": ["Plane-wave PAW DFT on slabs in VASP 6.6.1, with no zero-point terms. A learned potential proposed the structures, r²SCAN+rVV10 converged them, and any other method is a single point on those. This sort of step hasn't been checked against measurements. Where 17 of our saddles' energies from the gas were set against experiments, mostly for small molecules on silicon and metals, r²SCAN+rVV10 was off by 0.38 eV on average (70% of their mean size), and too low in 16. On the same structures the error was 0.30 eV (55%) in rev-vdW-DF2, 0.28 eV (51%) in RPBE. These checks, and any counts of repeated searches, are from calculations in our DFT code, another code. On our DFT code's structures for 81 cases, VASP's barriers and energies differed from that code's by a mean 0.016 eV in r²SCAN+rVV10 (1.4% of their mean size), by 0.009 eV or less in HSE06-D3(BJ) and RPBE (under 1%), and by 0.031 eV in rev-vdW-DF2 (3%). In the 38 quickest of 64 cases that were repeated whole, r²SCAN+rVV10's values differed by a median 0.013 eV (1%). But three of those searches ended with another path or site, and had values up to fourfold, or 1.5 eV, apart. RPBE has no dispersion term, so can put a state that dispersion binds, as it does a large adsorbed molecule, far too high. The methods' agreement is therefore also counted without it. A value “on a cluster” is a hybrid's on the slab, corrected to the named method on a cluster that is cut from it, and so isn't independent of that hybrid's."], "members": [{"member": "Al (monomer)", "r²SCAN+rVV10": -0.46, "CCSD(T) on a cluster": -0.49, "HSE06-D3(BJ)": -0.55, "rev-vdW-DF2": -0.47, "RPBE": 0.22, "ωB97M-V on a cluster": -0.5}, {"member": "In", "r²SCAN+rVV10": -0.45, "CCSD(T) on a cluster": -0.53, "HSE06-D3(BJ)": -0.56, "rev-vdW-DF2": -0.45, "RPBE": 0.22, "ωB97M-V on a cluster": -0.52}], "agreement": {"margin": 0.03, "all methods but CCSD(T) on a cluster and RPBE and ωB97M-V on a cluster": {"on_each_member's_sign": {"agree": 2, "disagree": 0}, "on_each_pair's_order": {"agree": 0, "disagree": 0, "too_close_to_tell": 1}}, "all methods": {"on_each_member's_sign": {"agree": 0, "disagree": 2}, "on_each_pair's_order": {"agree": 0, "disagree": 0, "too_close_to_tell": 1}}, "HSE06-D3(BJ) against r²SCAN+rVV10": {"on_each_member's_sign": {"agree": 2, "disagree": 0}, "on_each_pair's_order": {"agree": 0, "disagree": 0, "too_close_to_tell": 1}, "mean_difference": -0.1, "mean_absolute_difference_as_percent_of_the_mean_size": 22.0, "mean_absolute_difference_in_changes_between_members_as_percent_of_their_mean_size": null}, "rev-vdW-DF2 against r²SCAN+rVV10": {"on_each_member's_sign": {"agree": 2, "disagree": 0}, "on_each_pair's_order": {"agree": 0, "disagree": 0, "too_close_to_tell": 1}, "mean_difference": -0.005, "mean_absolute_difference_as_percent_of_the_mean_size": 1.1, "mean_absolute_difference_in_changes_between_members_as_percent_of_their_mean_size": null}, "CCSD(T) on a cluster against r²SCAN+rVV10": {"on_each_member's_sign": {"agree": 2, "disagree": 0}, "on_each_pair's_order": {"agree": 0, "disagree": 0, "too_close_to_tell": 1}, "mean_difference": -0.055, "mean_absolute_difference_as_percent_of_the_mean_size": 12.1, "mean_absolute_difference_in_changes_between_members_as_percent_of_their_mean_size": null}, "RPBE against r²SCAN+rVV10": {"on_each_member's_sign": {"agree": 0, "disagree": 2}, "on_each_pair's_order": {"agree": 0, "disagree": 0, "too_close_to_tell": 1}, "mean_difference": 0.675, "mean_absolute_difference_as_percent_of_the_mean_size": 148.4, "mean_absolute_difference_in_changes_between_members_as_percent_of_their_mean_size": null}, "ωB97M-V on a cluster against r²SCAN+rVV10": {"on_each_member's_sign": {"agree": 2, "disagree": 0}, "on_each_pair's_order": {"agree": 0, "disagree": 0, "too_close_to_tell": 1}, "mean_difference": -0.055, "mean_absolute_difference_as_percent_of_the_mean_size": 12.1, "mean_absolute_difference_in_changes_between_members_as_percent_of_their_mean_size": null}}}, {"quantity": "the reaction energy, in eV", "methods_and_checks": ["Plane-wave PAW DFT on slabs in VASP 6.6.1, with no zero-point terms. A learned potential proposed the structures, r²SCAN+rVV10 converged them, and any other method is a single point on those. This sort of step hasn't been checked against measurements. Where 17 of our saddles' energies from the gas were set against experiments, mostly for small molecules on silicon and metals, r²SCAN+rVV10 was off by 0.38 eV on average (70% of their mean size), and too low in 16. On the same structures the error was 0.30 eV (55%) in rev-vdW-DF2, 0.28 eV (51%) in RPBE. These checks, and any counts of repeated searches, are from calculations in our DFT code, another code. On our DFT code's structures for 81 cases, VASP's barriers and energies differed from that code's by a mean 0.016 eV in r²SCAN+rVV10 (1.4% of their mean size), by 0.009 eV or less in HSE06-D3(BJ) and RPBE (under 1%), and by 0.031 eV in rev-vdW-DF2 (3%). In the 38 quickest of 64 cases that were repeated whole, r²SCAN+rVV10's values differed by a median 0.013 eV (1%). But three of those searches ended with another path or site, and had values up to fourfold, or 1.5 eV, apart. RPBE has no dispersion term, so can put a state that dispersion binds, as it does a large adsorbed molecule, far too high. The methods' agreement is therefore also counted without it. A value “on a cluster” is a hybrid's on the slab, corrected to the named method on a cluster that is cut from it, and so isn't independent of that hybrid's."], "members": [{"member": "Al (monomer)", "r²SCAN+rVV10": -0.64, "CCSD(T) on a cluster": -0.68, "HSE06-D3(BJ)": -0.8, "rev-vdW-DF2": -0.67, "RPBE": -0.28, "ωB97M-V on a cluster": -0.61}, {"member": "In", "r²SCAN+rVV10": -1.23, "CCSD(T) on a cluster": -1.24, "HSE06-D3(BJ)": -1.35, "rev-vdW-DF2": -1.2, "RPBE": -0.71, "ωB97M-V on a cluster": -1.2}], "agreement": {"margin": 0.03, "all methods but CCSD(T) on a cluster and RPBE and ωB97M-V on a cluster": {"on_each_member's_sign": {"agree": 2, "disagree": 0}, "on_each_pair's_order": {"agree": 1, "disagree": 0}}, "all methods": {"on_each_member's_sign": {"agree": 2, "disagree": 0}, "on_each_pair's_order": {"agree": 1, "disagree": 0}}, "HSE06-D3(BJ) against r²SCAN+rVV10": {"on_each_member's_sign": {"agree": 2, "disagree": 0}, "on_each_pair's_order": {"agree": 1, "disagree": 0}, "mean_difference": -0.14, "mean_absolute_difference_as_percent_of_the_mean_size": 15.0, "mean_absolute_difference_in_changes_between_members_as_percent_of_their_mean_size": 6.8}, "rev-vdW-DF2 against r²SCAN+rVV10": {"on_each_member's_sign": {"agree": 2, "disagree": 0}, "on_each_pair's_order": {"agree": 1, "disagree": 0}, "mean_difference": 0.0, "mean_absolute_difference_as_percent_of_the_mean_size": 3.2, "mean_absolute_difference_in_changes_between_members_as_percent_of_their_mean_size": 10.2}, "CCSD(T) on a cluster against r²SCAN+rVV10": {"on_each_member's_sign": {"agree": 2, "disagree": 0}, "on_each_pair's_order": {"agree": 1, "disagree": 0}, "mean_difference": -0.025, "mean_absolute_difference_as_percent_of_the_mean_size": 2.7, "mean_absolute_difference_in_changes_between_members_as_percent_of_their_mean_size": 5.1}, "RPBE against r²SCAN+rVV10": {"on_each_member's_sign": {"agree": 2, "disagree": 0}, "on_each_pair's_order": {"agree": 1, "disagree": 0}, "mean_difference": 0.44, "mean_absolute_difference_as_percent_of_the_mean_size": 47.1, "mean_absolute_difference_in_changes_between_members_as_percent_of_their_mean_size": 27.1}, "ωB97M-V on a cluster against r²SCAN+rVV10": {"on_each_member's_sign": {"agree": 2, "disagree": 0}, "on_each_pair's_order": {"agree": 1, "disagree": 0}, "mean_difference": 0.03, "mean_absolute_difference_as_percent_of_the_mean_size": 3.2, "mean_absolute_difference_in_changes_between_members_as_percent_of_their_mean_size": 0.0}}}]}